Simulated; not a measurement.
{"formula": "CsRb2InAs2", "space_group": "Ibam", "property": "orbital make-up of the electronic states", "method": {"name": "r²SCAN+rVV10, with Löwdin's projections of the states", "program": "our DFT code", "known_error": "In our tests on 61 crystals, our DFT code and VASP agreed within 0.05 eV on a centre and 1 point on a share nine times in ten, but another choice of orbitals often changes a share by 10 to 60% of itself, and typically moves a centre by 0.1 eV, or by 0.3 for an early metal's d and 0.7 for a metal's p."}, "notes": ["Our DFT code projects the states on free atoms' orbitals, made orthogonal by Löwdin's method, and our own script averages over energy, so counts and shares are approximate.", "A shell's centre is the mean energy of the middle 80% of its filled states, over all its element's atoms, and its marks are the means around their 10% and 90% points. Its count includes its share of the bonds, so a formally empty shell has one too.", "Energies are from the valence-band top, and states are counted down to −17 eV. A shell may have gaps between its marks, so its centre is a mean and needn't be a level. Weight in a distant band can pull a mark far out, and the centre too.", "The shares of the highest filled and the lowest empty state are means over any states that are degenerate with them. Those within 0.3 eV can differ, since a flatter band nearby can outweigh that state.", "The empty d shell of Cs isn't projected on, so the other atoms' shares take in part of that weight.", "These states are calculated without spin–orbit coupling, which would split Cs 5p, In 5p and Rb 4p."], "caution": "Some of these results are doubtful; see the notes after them.", "values": {"filled_shells": {"Cs 5p": {"electrons_per_atom": 5.9, "centre_eV": -9.66, "lower_mark_eV": -10.6, "upper_mark_eV": -8.9}, "Rb 4p": {"electrons_per_atom": 6.0, "centre_eV": -12.09, "lower_mark_eV": -12.2, "upper_mark_eV": -11.9}, "In 5s": {"electrons_per_atom": 1.1, "centre_eV": -5.17, "lower_mark_eV": -10.2, "upper_mark_eV": -4.0}, "In 5p": {"electrons_per_atom": 1.8, "centre_eV": null, "lower_mark_eV": null, "upper_mark_eV": -1.0}, "As 4s": {"electrons_per_atom": 1.7, "centre_eV": -9.38, "lower_mark_eV": -10.6, "upper_mark_eV": -6.4}, "As 4p": {"electrons_per_atom": 4.3, "centre_eV": -1.09, "lower_mark_eV": -3.6, "upper_mark_eV": -0.2}}, "shares_within_0.3_eV_of_the_valence_band_top_percent": {"As 4p": 91, "the rest": 9}, "shares_within_0.3_eV_of_the_conduction_band_bottom_percent": {"As 4s": 18, "As 4p": 15, "In 5s": 1, "the rest": 66}, "shares_of_the_highest_filled_state_percent": {"As 4p": 94, "the rest": 6}, "shares_of_the_lowest_empty_state_percent": {"As 4s": 21, "As 4p": 5, "In 5s": 1, "the rest": 73}}, "structure": {"cell": {"a": 8.526, "b": 14.829, "c": 7.155}, "sites": [["Cs", "4a", 0, 0, 0.25], ["Rb", "8j", 0.2002, 0.3212, 0], ["In", "4b", 0.5, 0, 0.25], ["As", "8j", 0.1754, 0.5962, 0]], "relaxed_in": "r²SCAN+rVV10", "starting_structure": "a calculated one from the Alexandria database"}, "ground_state": {"method": "r²SCAN+rVV10", "program": "our DFT code", "energy_above_hull_meV_per_atom": 27, "magnetic_order": "none"}, "notes_on_the_results": {"notes": ["Part of In 5p lies far down, among the s bands, which pull its lower mark down to −10.3 eV, and can pull its centre too, which comes out at −3.82 eV, so neither is given as a value.", "The highest energy at which Cs 5p holds most of the states is −8.64 eV, and the next band begins 3.85 eV above that. The highest energy at which Rb 4p holds most of the states is −11.89 eV, and the next band begins 0.90 eV above that.", "The rest of the states lies in shells that aren't named, such as most elements' outer s, or in no orbital, as between the atoms. At the conduction-band bottom it is so large that the named shells are a poor description. Most metals' empty p shells aren't projected on, so their neighbours' counts and shares take in part of that weight.", "The remaining notes are on the crystal's structure and ground state.", "At its size, the gap in r²SCAN+rVV10 is typically 20 to 40% too narrow, by our tests, and can be under half the real one."]}, "run_times": {"this_property": ["Our DFT code, r²SCAN+rVV10 single point with density of states (12 atoms, 5×5×5 k-mesh, 9×9×9 k-mesh for the density of states): 56 s on 16 vCPUs (Intel Xeon)."]}}